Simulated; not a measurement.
{"material": "amorphous SiO₂/largely crystalline HfO₂ with an oxide layer of 50% Pm and 50% Sm, at 10.9×10¹⁴ cations/cm²", "family": "thinner and thicker dipole layers between amorphous silica and largely crystalline hafnia", "design": {"dopant": "Pm", "codopant": "Sm", "share": 50, "cations": 12}, "added_cations_1e14_per_cm2": {"Pm": 5.44, "Sm": 5.44}, "method": "Learned potentials made this structure. NEP89 quenched the two films, and PET-MAD relaxed them, and then, with every mass set to 25 u, melted the middle of the stack at 5000 K, held it at 3200 K for 4.5 ps, cooled it to 1400 K in 9 ps and then to 100 K, and relaxed it. r²SCAN in our DFT code at 500 eV (PAW, Γ point, dipole correction) then relaxed it for up to 12 steps, towards 0.12 eV/Å. Atoms tagged 0 stayed where the potentials put them, and those tagged 2 moved as one body. The undoped stacks' and crystalline oxides' values were calculated beforehand in our DFT code, with the same PAW files. A threshold shift is the vacuum step of a blank, which is the same stack with a layer of HfO₂, less this stack's. The learned potential is poor for open 4f shells, so it melted La in place of Pm, and only the DFT relaxation tells the two apart. There Pm is trivalent, with its 4f electrons held in the core, so their levels are left out of the gap. The learned potential is poor for open 4f shells, so it melted Y in place of Sm, and only the DFT relaxation tells the two apart. There Sm is trivalent, with its 4f electrons held in the core, so their levels are left out of the gap. The blank's layer has as many cations as this one. What HSE06 adds to the blank is taken from a blank with eight. No cell was tested for whether bonds still join the silica to the hafnia.", "check_against_measurements": "At this dose the method failed its check. With La, Al and Y, mean shifts from the blank were 0.37 V off, where predicting no shift gives 0.29, though the three came out in the measured order. From the stack with no layer, which wasn't the check's zero, they were 0.20 V off. The measured values were interpolated or scaled from other doses, and the other elements and quantities are unchecked at this one. No measured shift was compared for Pm. No measured shift was compared for Sm.", "limits": "There is no silicon channel, gate metal or fixed charge, and the layer was put at the interface by hand. The potentials have no explicit long-range electrostatics. PET-MAD's energies favour large dipoles more than r²SCAN's do, so it probably exaggerates differences between layers. The slab's free faces can set its gap. The melt's height is fixed by an assumed volume for each oxide, which the added thickness mostly repeats.", "note": "This is one small glass. Its step scatters from glass to glass by 0.6 to 1.2 V, depending on the layer, so only the mean of many is a prediction. A state's shares are as our DFT code divides it among the atoms, and another division would give other shares.", "caution": "Some of these results are doubtful; see the notes after them.", "zero_of_the_shifts": "The blank only adds HfO₂ to HfO₂, which should shift nothing, yet its vacuum step lies 0.41 ± 0.05 V from that of the stack with no layer, for an unknown cause. So the zero of these shifts is unsure by about that much, and those from the blank were mostly more negative than the measured ones.", "threshold_shift_of_all_cells_V": {"mean": -0.766, "standard_error": 0.071, "cells": 128, "mean_from_the_stack_with_no_layer": -0.356}, "r2SCAN": {"vacuum_step_hafnia_less_silica_eV": 0.535, "slab_gap_eV": 3.128, "highest_filled_state_shares": {"O": 0.96, "Si": 0.0, "Hf": 0.04, "Pm": 0.0, "Sm": 0.0}, "lowest_empty_state_shares": {"O": 0.67, "Si": 0.17, "Hf": 0.0, "Pm": 0.05, "Sm": 0.1}, "threshold_shift_V": -2.466, "largest_force_left_eV_per_angstrom": 0.113, "dopants": {"Pm": {"effective_coordination_number": 5.49, "oxygen_bond_angstrom": 2.378, "share_of_its_oxygens_on_Si": 0.45, "share_of_its_oxygens_on_Hf": 0.48}, "Sm": {"effective_coordination_number": 5.38, "oxygen_bond_angstrom": 2.327, "share_of_its_oxygens_on_Si": 0.62, "share_of_its_oxygens_on_Hf": 0.25}}, "Si_O_Si_bridges": 38, "oxygens_on_one_Si": 20, "O_O_bonds": 0}, "structure_from_the_learned_potentials": {"cell_angstrom": [10.5, 10.5, 31.0], "elements": "O O O Si O Si O Si O O O Si Si O Si O Si O O Si O O O Si Si O O O Si Si O Si O Si O Si O Si O Si O O Si O Si O O O O Si O O O O O O O O O O Si O Si O Si O O O O O Si O O O O O Hf O Hf Hf Hf Hf O O O O Hf O O Hf O O Hf O O Hf O O Hf O O O Hf O O O O Hf O Hf Hf O O O Hf O Hf O Hf O Hf O O Hf O O O O O O O O O O Hf Hf O Hf O Hf O O Hf O O O Pm O O O Sm Sm O Pm O O Sm Sm Pm Sm O O O O O Pm O O Pm O O Sm Pm O", "tags": "000101100101110000010110110111000110101010011011010010101100001101010001111121112211212122222212221121112121221222111212111222212112112122122112111111111111111111111111111111", "positions_angstrom": [[5.747, 2.725, 7.826], [1.735, 3.892, 5.858], [0.318, 4.396, 8.004], [6.378, 2.948, 9.289], [6.294, 5.914, 7.687], [4.221, 5.368, 14.234], [1.462, 3.877, 10.399], [0.259, 4.372, 6.377], [9.318, 0.576, 5.596], [7.886, 5.329, 12.529], [5.131, 6.697, 5.591], [0.048, 8.515, 12.078], [0.558, 4.926, 9.553], [1.551, 3.109, 16.401], [8.843, 1.992, 6.256], [10.344, 5.91, 5.974], [7.461, 5.685, 8.789], [9.013, 8.357, 6.236], [1.593, 8.544, 7.96], [6.211, 9.523, 11.569], [6.5, 4.325, 5.636], [5.447, 8.895, 10.214], [10.179, 9.945, 12.769], [5.953, 2.95, 6.237], [1.476, 7.97, 9.46], [6.202, 8.32, 12.633], [3.918, 0.04, 8.823], [9.743, 5.241, 10.489], [8.62, 6.108, 11.325], [4.231, 8.962, 9.156], [9.634, 3.344, 5.766], [9.035, 6.769, 6.438], [1.346, 0.962, 8.629], [1.054, 1.605, 16.232], [5.235, 0.257, 12.031], [6.416, 5.857, 6.057], [0.448, 8.691, 10.46], [2.049, 9.017, 6.478], [5.255, 3.368, 10.333], [10.226, 0.905, 8.659], [7.447, 6.47, 10.212], [4.352, 7.884, 7.929], [3.193, 3.701, 6.586], [1.36, 6.366, 9.443], [5.907, 1.092, 15.468], [0.735, 9.336, 5.62], [2.979, 8.354, 10.064], [4.719, 1.526, 14.358], [9.304, 1.963, 7.825], [4.058, 0.74, 13.1], [8.743, 6.346, 8.011], [9.842, 10.011, 7.933], [9.801, 3.038, 13.999], [4.4, 3.028, 5.673], [7.675, 10.069, 11.19], [3.531, 5.275, 7.067], [9.895, 1.78, 16.447], [4.63, 6.966, 14.415], [7.236, 1.981, 5.921], [2.794, 10.474, 6.585], [9.833, 9.723, 6.332], [7.792, 6.409, 5.483], [8.176, 1.059, 10.791], [7.128, 1.572, 9.691], [3.943, 6.858, 6.693], [9.289, 7.44, 12.021], [7.516, 4.09, 9.106], [1.355, 7.881, 12.834], [2.828, 7.73, 5.88], [3.059, 2.506, 7.708], [2.815, 0.906, 7.938], [3.306, 9.856, 13.491], [2.008, 2.876, 21.938], [5.901, 8.237, 21.845], [8.099, 4.865, 15.304], [8.992, 2.442, 21.774], [0.369, 5.47, 25.087], [5.442, 10.209, 16.145], [7.172, 3.52, 20.799], [0.303, 1.814, 21.141], [2.12, 8.134, 23.982], [7.368, 5.471, 25.087], [5.565, 7.32, 19.508], [0.496, 10.28, 21.066], [7.369, 6.723, 23.503], [10.223, 1.201, 19.17], [9.118, 8.134, 23.985], [5.787, 2.426, 21.862], [7.366, 3.999, 23.699], [5.615, 2.883, 23.989], [0.367, 9.249, 23.699], [9.117, 4.323, 25.514], [7.37, 0.218, 25.093], [7.366, 1.472, 23.511], [0.64, 6.236, 20.465], [0.368, 0.218, 25.093], [5.623, 9.571, 25.514], [2.118, 4.321, 25.517], [0.317, 8.206, 21.084], [8.41, 6.797, 19.295], [7.371, 9.252, 23.696], [2.655, 4.927, 18.824], [9.779, 5.189, 19.33], [8.805, 3.757, 17.984], [5.613, 1.515, 25.465], [8.556, 4.982, 20.962], [2.116, 6.763, 25.455], [4.747, 5.329, 19.508], [5.618, 6.766, 25.457], [3.867, 5.47, 25.085], [2.424, 5.569, 16.98], [3.865, 3.997, 23.697], [9.116, 9.57, 25.517], [9.12, 1.513, 25.465], [8.611, 1.598, 18.172], [6.046, 5.245, 21.251], [4.023, 8.315, 20.871], [2.116, 1.511, 25.468], [2.103, 4.715, 20.728], [5.616, 4.325, 25.511], [3.816, 1.821, 21.33], [3.456, 6.324, 20.792], [4.711, 10.495, 21.045], [2.116, 2.88, 23.992], [0.368, 6.722, 23.502], [3.868, 6.723, 23.502], [2.121, 9.568, 25.512], [2.959, 4.982, 15.124], [9.12, 6.764, 25.459], [8.913, 8.107, 21.786], [2.367, 1.273, 20.044], [0.368, 1.47, 23.51], [3.92, 3.652, 20.483], [0.984, 0.892, 14.734], [9.116, 2.883, 23.991], [7.299, 6.782, 21.088], [3.865, 1.472, 23.51], [5.621, 8.134, 23.983], [7.378, 1.657, 19.741], [3.87, 0.218, 25.092], [3.873, 9.25, 23.699], [0.443, 3.675, 20.062], [1.548, 10.261, 19.078], [0.368, 3.998, 23.7], [1.638, 0.354, 17.114], [5.665, 4.652, 14.484], [4.946, 8.187, 17.227], [8.422, 2.058, 11.999], [9.729, 0.961, 10.194], [3.204, 9.064, 19.176], [3.431, 3.638, 11.281], [6.95, 6.697, 14.254], [7.246, 1.084, 14.474], [6.948, 0.159, 21.529], [9.995, 8.748, 15.48], [0.262, 8.648, 19.101], [6.515, 4.451, 16.86], [9.979, 4.054, 16.067], [1.695, 9.014, 15.116], [7.657, 3.358, 13.635], [2.2, 8.343, 21.841], [4.636, 5.649, 17.404], [8.307, 10.365, 17.194], [6.984, 7.311, 16.301], [3.786, 5.299, 12.632], [3.743, 7.794, 12.386], [2.643, 7.504, 16.641], [6.345, 4.122, 19.021], [8.981, 8.134, 17.476], [3.031, 1.795, 12.355], [0.322, 5.68, 17.362], [9.12, 0.174, 15.042], [0.397, 1.8, 12.52], [6.299, 2.338, 16.463]]}, "structure_after_r2SCAN": {"cell_angstrom": [10.5, 10.5, 31.0], "elements": "O O O Si O Si O Si O O O Si Si O Si O Si O O Si O O O Si Si O O O Si Si O Si O Si O Si O Si O Si O O Si O Si O O O O Si O O O O O O O O O O Si O Si O Si O O O O O Si O O O O O Hf O Hf Hf Hf Hf O O O O Hf O O Hf O O Hf O O Hf O O Hf O O O Hf O O O O Hf O Hf Hf O O O Hf O Hf O Hf O Hf O O Hf O O O O O O O O O O Hf Hf O Hf O Hf O O Hf O O O Pm O O O Sm Sm O Pm O O Sm Sm Pm Sm O O O O O Pm O O Pm O O Sm Pm O", "tags": "000101100101110000010110110111000110101010011011010010101100001101010001111121112211212122222212221121112121221222111212111222212112112122122112111111111111111111111111111111", "positions_angstrom": [[5.747, 2.725, 7.826], [1.735, 3.892, 5.858], [0.318, 4.396, 8.004], [6.408, 2.916, 9.288], [6.294, 5.914, 7.687], [4.099, 5.408, 14.197], [1.4, 3.808, 10.377], [0.259, 4.372, 6.377], [9.318, 0.576, 5.596], [7.866, 5.196, 12.448], [5.131, 6.697, 5.591], [0.03, 8.422, 12.052], [0.567, 4.91, 9.547], [1.593, 2.88, 16.268], [8.843, 1.992, 6.256], [10.344, 5.91, 5.974], [7.461, 5.685, 8.789], [9.013, 8.357, 6.236], [1.593, 8.544, 7.96], [6.129, 9.511, 11.522], [6.5, 4.325, 5.636], [5.488, 8.876, 10.12], [10.129, 9.87, 12.663], [5.953, 2.95, 6.237], [1.5, 7.917, 9.452], [6.064, 8.296, 12.561], [3.918, 0.04, 8.823], [9.752, 5.279, 10.434], [8.6, 6.048, 11.315], [4.226, 8.959, 9.152], [9.634, 3.344, 5.766], [9.035, 6.769, 6.438], [1.346, 0.962, 8.629], [1.035, 1.409, 16.122], [5.062, 0.198, 11.912], [6.416, 5.857, 6.057], [0.41, 8.564, 10.425], [2.049, 9.017, 6.478], [5.314, 3.296, 10.376], [10.226, 0.905, 8.659], [7.442, 6.468, 10.201], [4.352, 7.884, 7.929], [3.193, 3.701, 6.586], [1.448, 6.307, 9.407], [5.853, 0.886, 15.3], [0.735, 9.336, 5.62], [2.988, 8.339, 10.079], [4.643, 1.451, 14.257], [9.304, 1.963, 7.825], [3.927, 0.634, 13.052], [8.743, 6.346, 8.011], [9.842, 10.011, 7.933], [9.676, 2.74, 13.99], [4.4, 3.028, 5.673], [7.606, 10.042, 11.175], [3.531, 5.275, 7.067], [9.894, 1.592, 16.399], [4.513, 6.992, 14.402], [7.236, 1.981, 5.921], [2.794, 10.474, 6.585], [9.833, 9.723, 6.332], [7.792, 6.409, 5.483], [8.159, 0.997, 10.745], [7.162, 1.52, 9.595], [3.943, 6.858, 6.693], [9.252, 7.365, 12.059], [7.516, 4.09, 9.106], [1.349, 7.835, 12.809], [2.828, 7.73, 5.88], [3.059, 2.506, 7.708], [2.815, 0.906, 7.938], [3.248, 9.739, 13.499], [1.908, 2.709, 21.793], [5.819, 8.114, 21.699], [8.073, 4.807, 15.173], [8.9, 2.314, 21.63], [0.259, 5.305, 24.938], [5.317, 10.122, 16.124], [7.104, 3.351, 20.703], [0.216, 1.663, 21.01], [2.01, 7.969, 23.834], [7.258, 5.306, 24.938], [5.473, 7.194, 19.38], [0.454, 10.131, 20.92], [7.26, 6.558, 23.355], [10.163, 1.054, 19.053], [9.008, 7.969, 23.836], [5.689, 2.255, 21.707], [7.257, 3.834, 23.551], [5.505, 2.718, 23.84], [0.258, 9.084, 23.551], [9.007, 4.158, 25.366], [7.26, 0.053, 24.944], [7.256, 1.307, 23.363], [0.558, 6.104, 20.345], [0.258, 0.052, 24.945], [5.513, 9.406, 25.366], [2.008, 4.156, 25.368], [0.214, 8.074, 20.964], [8.302, 6.646, 19.112], [7.261, 9.087, 23.547], [2.57, 4.798, 18.705], [9.696, 5.069, 19.241], [8.726, 3.605, 17.892], [5.503, 1.35, 25.317], [8.463, 4.861, 20.834], [2.006, 6.598, 25.306], [4.651, 5.185, 19.421], [5.508, 6.601, 25.308], [3.757, 5.305, 24.936], [2.37, 5.604, 16.932], [3.755, 3.832, 23.548], [9.006, 9.404, 25.369], [9.01, 1.348, 25.317], [8.555, 1.427, 18.086], [5.97, 5.101, 21.109], [3.933, 8.174, 20.766], [2.006, 1.346, 25.319], [2.01, 4.565, 20.611], [5.506, 4.16, 25.362], [3.711, 1.677, 21.186], [3.368, 6.173, 20.681], [4.603, 10.346, 20.938], [2.006, 2.715, 23.843], [0.258, 6.557, 23.353], [3.758, 6.558, 23.353], [2.011, 9.403, 25.364], [2.815, 4.984, 15.049], [9.011, 6.599, 25.31], [8.799, 7.975, 21.629], [2.292, 1.13, 19.877], [0.258, 1.305, 23.361], [3.813, 3.516, 20.369], [0.959, 0.701, 14.619], [9.006, 2.717, 23.842], [7.204, 6.659, 20.932], [3.755, 1.306, 23.361], [5.511, 7.969, 23.834], [7.326, 1.435, 19.657], [3.76, 0.053, 24.944], [3.763, 9.085, 23.55], [0.357, 3.537, 19.933], [1.497, 10.085, 18.959], [0.258, 3.832, 23.551], [1.577, 0.11, 16.965], [5.526, 4.652, 14.408], [4.876, 8.063, 17.201], [8.405, 2.015, 11.916], [9.732, 0.884, 10.185], [3.167, 8.913, 19.044], [3.393, 3.577, 11.311], [6.941, 6.671, 14.196], [7.066, 0.642, 14.202], [6.77, 0.034, 21.457], [9.948, 8.49, 15.348], [0.16, 8.502, 18.964], [6.483, 4.405, 16.787], [9.992, 3.925, 15.975], [1.631, 8.914, 15.067], [7.473, 3.169, 13.639], [2.1, 8.195, 21.69], [4.526, 5.62, 17.313], [8.279, 10.15, 17.145], [6.927, 7.19, 16.331], [3.687, 5.391, 12.578], [3.703, 7.793, 12.397], [2.622, 7.53, 16.57], [6.207, 3.888, 18.927], [8.975, 7.98, 17.372], [2.843, 1.656, 12.336], [0.27, 5.649, 17.294], [9.049, 0.002, 14.948], [0.319, 1.603, 12.523], [6.485, 2.216, 16.074]]}, "notes_on_the_results": {"known_limit": "Where our DFT code holds a lanthanide's 4f shell in the core, it uses pslibrary's PAW files with an added f projector. That projector was set by agreement with VASP, so a repeat in VASP isn't wholly independent. "}, "run_times": ["melt and quench of 2 cells with the learned potential PET-MAD, 64 runs (174 atoms): 3,325 to 5,804 s each on 4 vCPUs (AMD EPYC, Intel Xeon).", "r²SCAN relaxation in our DFT code, 128 runs (174 atoms): 193 to 1,130 s each on 16 vCPUs (AMD EPYC, Intel Xeon).", "HSE06 single point in our DFT code, 4 runs (174 atoms): 570 to 1,102 s each on 16 vCPUs (AMD EPYC, Intel Xeon)."]}